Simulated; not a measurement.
{"series": "TaBr5* → TaBr4* + Br* on Al₃Ta(110)", "what_changes": "the layer that covers the face", "about": "These values are gathered from the members' own records, and the series may have further members that aren't given here. A pair of members is compared in the methods that have both. The methods disagree on it if two put it in opposite orders, each by more than any stated margin, and it's otherwise too close to tell if one is within that margin. Signs are counted likewise. A percentage is null where the mean size is within the margin. Agreement between methods doesn't show that they're right.", "quantities": [{"quantity": "the top above the free molecule, in eV", "methods_and_checks": ["Plane-wave PAW DFT. rev-vdW-DF2 made the structures and vibrations, from starts that learned potentials proposed, and r²SCAN+rVV10, optB88-vdW and RPBE are single points on those structures. optB88-vdW is close kin to rev-vdW-DF2, so their agreement shows little. RPBE has no dispersion, so it binds large fragments too weakly, to the slab and to each other. A star marks what is adsorbed. Energies are electronic, with no zero-point energy unless they say so. PET-MAD ran with D3 dispersion. A covered cell keeps its whole layer, and no barrier to getting through that is counted. Against 15 barriers of small molecules on Ru, Rh, Ir and NiAl, derived from measurements (three are those of functionals that match molecular beams, one of them RPBE), the mean absolute error was 0.41 eV (46% of the mean size) in rev-vdW-DF2, 0.50 (55%) in r²SCAN+rVV10, 0.35 (39%) in optB88-vdW and 0.16 (18%) in RPBE. On average rev-vdW-DF2 put the 7 from the gas 0.56 eV (77%) too low, the 5 splittings on the surface 0.29 eV (31%) too low and the 3 recombinations 0.28 eV (22%) too high. In rev-vdW-DF2, 29 differences between them of over 0.2 eV (0.87 on average) were 58% off, and 86% had the right sign. So rev-vdW-DF2 missed our pass mark (0.2 eV and 25%, with differences under 50% off and 85% right in sign). RPBE met it. Trends between faces are barely tested. No measured case had a halogen, a precursor or a large ligand, or was on Mo or a silicide. That check is of clean faces. Among spectators only two values were checked, water's binding among O on Ru and CO's barrier to burning among O on Rh (with 0.44 of a layer, against the measured 0.5), and the mean absolute error was 0.18 eV (20% of the mean size) in rev-vdW-DF2, 0.33 (37%) in r²SCAN+rVV10, 0.18 (21%) in optB88-vdW and 0.27 (30%) in RPBE. These are too few for a pass."], "members": [{"member": "none", "rev-vdW-DF2": -2.23, "r²SCAN+rVV10": -2.4, "optB88-vdW": -2.21, "RPBE": -0.73}, {"member": "CH3CH(CH2)CH3*, 5 in the cell, or 3.6 a nm² (CH3CH(CH2)CH3 is isobutyl, C4H9)", "note": "Its own record lists doubts. ", "rev-vdW-DF2": 0.08, "r²SCAN+rVV10": -0.1, "optB88-vdW": -0.25, "RPBE": 1.85}, {"member": "C2H5*, 7 in the cell, or 5.0 a nm²", "note": "Its own record lists doubts. ", "rev-vdW-DF2": 0.17, "r²SCAN+rVV10": 0.04, "optB88-vdW": -0.04, "RPBE": 1.6}, {"member": "Br*, 10 in the cell, or 7.2 a nm²", "note": "On the lowest proposed path DFT couldn't converge this step's saddle, so the barrier is only an estimate, which may be too high or too low. Its own record lists doubts. ", "r²SCAN+rVV10": 0.46, "optB88-vdW": 0.37, "RPBE": 1.68}, {"member": "CH3*, 10 in the cell, or 7.2 a nm²", "note": "In DFT a rough band between a minimum of the reactants and one of the products showed no saddle above both, so the top is the highest minimum on it. Its own record lists doubts. ", "r²SCAN+rVV10": 0.01, "optB88-vdW": 0.15, "RPBE": 1.47}, {"member": "Al*, 24 in the cell, or 17.2 a nm²", "note": "Its own record lists doubts.", "rev-vdW-DF2": -1.15, "r²SCAN+rVV10": -1.23, "optB88-vdW": -1.18, "RPBE": 0.4}, {"member": "H*, 24 in the cell, or 17.2 a nm²", "note": "The saddle's mode hardly changes the reacting Ta–Br distance, so it's mainly another motion, such as a turn, a slide or an approach to the slab. Its own record lists doubts. ", "rev-vdW-DF2": -1.15, "r²SCAN+rVV10": -1.33, "optB88-vdW": -1.19}, {"member": "Ta*, 25 in the cell, or 17.9 a nm²", "note": "Its own record lists doubts.", "rev-vdW-DF2": -7.05, "r²SCAN+rVV10": -8.02, "optB88-vdW": -6.95, "RPBE": -5.08}]}]}